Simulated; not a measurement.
{"formula": "KCo5S8", "space_group": "C2/m", "property": "electric field gradients and quadrupole couplings", "method": {"name": "r²SCAN", "program": "dft", "known_error": "In our tests on 74 crystals, 83 quadrupole couplings of various elements lay typically 10% from the measured ones, and within 25% four times in five, though small ones can be far off."}, "notes": ["The gradients are for atoms at rest. Vzz is the tensor's principal value of largest size. A coupling is the size of eQVzz/h, for the isotope's tabulated quadrupole moment Q (Stone, IAEA, INDC(NDS)-0833, 2021). A site's number counts its element's sites in the structure's order."], "caution": "Some of these results are doubtful; see the notes after them.", "structure": {"cell": {"a": 17.245, "b": 3.332, "c": 8.204, "beta": 106.6}, "sites": [["K", "2a", 0, 0, 0], ["Co", "2d", 0, 0.5, 0.5], ["Co", "4i", 0.1591, 0, 0.4737], ["Co", "4i", 0.2035, 0, 0.8263], ["S", "4i", 0.0779, 0, 0.6353], ["S", "4i", 0.2608, 0, 0.3459], ["S", "4i", 0.3242, 0, 0.0184], ["S", "4i", 0.4151, 0, 0.6674]], "relaxed_in": "r²SCAN", "starting_structure": "a calculated one from the Alexandria database"}, "values": {"sites": {"K": {"Vzz_1e21_V_per_m2": -2.3, "asymmetry": 0.66, "isotope": "39K", "quadrupole_coupling_size_MHz": 3.36, "highest_NQR_line_MHz": 1.8}, "Co1": {"Vzz_1e21_V_per_m2": -3.66, "asymmetry": 0.87, "Vzz_axis": "towards a neighbouring S", "isotope": "59Co", "quadrupole_coupling_size_MHz": 37.2, "highest_NQR_line_MHz": 7.32}, "Co2": {"Vzz_1e21_V_per_m2": -2.04, "asymmetry": 0.57, "Vzz_axis": "towards a neighbouring S", "isotope": "59Co", "quadrupole_coupling_size_MHz": 20.7, "highest_NQR_line_MHz": 4.29}, "Co3": {"Vzz_1e21_V_per_m2": -2.35, "asymmetry": 0.56, "Vzz_axis": "at 27° to its shortest bond (to S)", "isotope": "59Co", "quadrupole_coupling_size_MHz": 23.8, "highest_NQR_line_MHz": 4.94}, "S1": {"Vzz_1e21_V_per_m2": 2.15, "asymmetry": 0.09, "isotope": "33S", "quadrupole_coupling_size_MHz": 3.61, "highest_NQR_line_MHz": 1.81}, "S2": {"Vzz_1e21_V_per_m2": -2.89, "asymmetry": 0.0, "isotope": "33S", "quadrupole_coupling_size_MHz": 4.85, "highest_NQR_line_MHz": 2.42}, "S3": {"Vzz_1e21_V_per_m2": -4.72, "asymmetry": 0.53, "isotope": "33S", "quadrupole_coupling_size_MHz": 7.93, "highest_NQR_line_MHz": 4.15}, "S4": {"Vzz_1e21_V_per_m2": -4.26, "asymmetry": 0.99, "isotope": "33S", "quadrupole_coupling_size_MHz": 7.14, "highest_NQR_line_MHz": 4.11}}}, "ground_state": {"method": "r²SCAN", "program": "dft", "energy_above_hull_meV_per_atom": 13, "magnetic_order": "none"}, "notes_on_the_results": {"notes": ["By Löwdin's projections, Co1's d orbitals hold 7.76 electrons, and dxy + dx²−y² − (dxz + dyz)/2 − dz² is −0.08, with z along the axis of Vzz; Co2's d orbitals hold 7.77 electrons, and dxy + dx²−y² − (dxz + dyz)/2 − dz² is 0.00, with z along the axis of Vzz; Co3's d orbitals hold 7.76 electrons, and dxy + dx²−y² − (dxz + dyz)/2 − dz² is −0.03, with z along the axis of Vzz. These counts move charge from anions to cations, so they compare only between sites with like neighbours, and to about 0.03 electron. A positive imbalance makes Vzz more positive, but uneven p orbitals, which aren't counted, often outweigh it.", "Where the asymmetry is near 1, Vzz's sign and axis say little.", "The remaining notes are on the crystal's structure and ground state.", "In r²SCAN, a gap as narrow as this crystal's is often half the real one, or less."]}, "run_times": {"this_property": ["r²SCAN single point with electric field gradients (14 atoms, 192 k-points): 13 s on 16 vCPUs (Intel Xeon).", "r²SCAN single point (14 atoms, 192 k-points): 14 s on 16 vCPUs (Intel Xeon).", "Together these used 7.2 vCPU-minutes."]}}